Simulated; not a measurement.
{"formula": "MnNi6Al5", "space_group": "Cmmm", "property": "orbital make-up of the electronic states", "method": {"name": "r²SCAN, with Löwdin's projections of the states", "program": "our DFT code", "known_error": "In our tests on 61 crystals, our DFT code and VASP agreed within 0.05 eV on a centre and 1 point on a share nine times in ten, but another choice of orbitals often changes a share by 10 to 60% of itself, and typically moves a centre by 0.1 eV, or by 0.3 for an early metal's d and 0.7 for a metal's p."}, "notes": ["Our DFT code projects the states on free atoms' orbitals, made orthogonal by Löwdin's method, and our own script averages over energy, so counts and shares are approximate.", "A shell's centre is the mean energy of the middle 80% of its filled states, over all its element's atoms, and its marks are the means around their 10% and 90% points. Its count includes its share of the bonds, so a formally empty shell has one too.", "Energies are from the Fermi level, and states are counted down to −12 eV, or −17 for Al 3p. A shell may have gaps between its marks, so its centre is a mean and needn't be a level. Weight in a distant band can pull a mark far out, and the centre too.", "Densities of states are of both spins, and are converged to about 5%, except beside narrow peaks and in dips. Those at the Fermi level are averaged over about 0.1 eV, so beside a steep edge they take in its tail.", "The rest of the states lies in shells that aren't named, such as most elements' outer s, or in no orbital, as between the atoms. Most metals' empty p shells aren't projected on, so their neighbours' counts and shares take in part of that weight.", "The remaining notes are on the crystal's structure and ground state.", "r²SCAN can give a metal moments that are too large, or that the real one lacks, and can choose the wrong order."], "structure": {"cell": {"a": 4.05, "b": 12.159, "c": 5.764}, "sites": [["Mn", "2a", 0, 0, 0], ["Ni", "4l", 0, 0.5, 0.2556], ["Ni", "8n", 0, 0.1687, 0.2514], ["Al", "2d", 0, 0, 0.5], ["Al", "4i", 0, 0.3353, 0], ["Al", "4j", 0, 0.3331, 0.5]], "relaxed_in": "r²SCAN", "starting_structure": "a calculated one from the Alexandria database"}, "values": {"filled_shells": {"Mn 3d": {"electrons_per_atom": 5.6, "centre_eV": -3.09, "lower_mark_eV": -4.9, "upper_mark_eV": -1.3}, "Ni 3d": {"electrons_per_atom": 8.9, "centre_eV": -2.4, "lower_mark_eV": -4.0, "upper_mark_eV": -1.1}, "Al 3p": {"electrons_per_atom": 2.5, "centre_eV": -4.44, "lower_mark_eV": -8.2, "upper_mark_eV": -1.3}}, "states_at_the_fermi_level_per_eV_per_atom": 0.43, "mean_states_per_eV_per_atom_in_ranges_from_the_fermi_level": {"−1.5 to 0 eV": 0.55, "−0.3 to 0 eV": 0.47, "0 to 0.3 eV": 0.4, "0 to 1.5 eV": 0.36}, "shares_at_the_fermi_level_percent": {"Ni 3d": 58, "Al 3p": 23, "Mn 3d": 6, "the rest": 13}, "states_at_the_fermi_level_per_eV_per_atom_of_its_element": {"Mn 3d": 0.29, "Ni 3d": 0.5, "Al 3p": 0.24}}, "ground_state": {"method": "r²SCAN", "program": "our DFT code", "energy_above_hull_meV_per_atom": 10, "magnetic_order": "antiferromagnetic"}, "notes_on_the_results": {"notes": ["Within 1.5 eV of the Fermi level the density of states, per eV and atom and averaged over about 0.1 eV, is highest (0.84) at the lower end of that range. Within 1.5 eV of the Fermi level it is lowest (0.28) at +0.95 eV."]}, "run_times": {"this_property": ["Our DFT code, r²SCAN single point with density of states (24 atoms, 9×9×9 k-mesh, 17×17×17 k-mesh for the density of states, spin-polarised): 5.6 min on 16 vCPUs (AMD EPYC)."]}}